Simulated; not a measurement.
{"material": "amorphous SiO₂/largely crystalline HfO₂ with an oxide layer of 50% Po and 50% Th", "family": "dipole layers between amorphous silica and largely crystalline hafnia", "design": {"dopant": "Th", "codopant": "Po", "share": 50}, "added_cations_1e14_per_cm2": {"Po": 3.63, "Th": 3.63}, "method": "Learned potentials made this structure. NEP89 quenched the two films, and PET-MAD relaxed them, and then, with every mass set to 25 u, melted the middle of the stack at 5000 K, held it at 3200 K for 4.5 ps, cooled it to 1400 K in 9 ps and then to 100 K, and relaxed it. r²SCAN at 500 eV (PAW, Γ point, dipole correction) then relaxed it for up to 12 steps, towards 0.12 eV/Å. Atoms tagged 0 stayed where the potentials put them, and those tagged 2 moved as one body. The undoped stacks' and crystalline oxides' values were calculated beforehand in the DFT code, with the same PAW files. A threshold shift is the vacuum step of a blank, which is the same stack with a layer of HfO₂, less this stack's.", "check_against_measurements": "This method missed its check: for six elements, differences between mean shifts were 0.32 V off, where 0.25 was allowed and predicting no change gives 0.44. That supports a large change's direction, and not its size. The other quantities are unchecked. No measured shift was compared for Po. No measured shift was compared for Th.", "limits": "There is no silicon channel, gate metal or fixed charge, and the layer was put at the interface by hand. The potentials have no explicit long-range electrostatics. PET-MAD's energies favour large dipoles more than r²SCAN's do, so it probably exaggerates differences between layers. The slab's free faces can set its gap. The melt's height is fixed by an assumed volume for each oxide, which the added thickness mostly repeats.", "note": "This is one small glass. Its step scatters from glass to glass by 0.6 to 1.2 V, depending on the layer, so only the mean of many is a prediction. A state's shares are as the DFT code divides it among the atoms, and another division would give other shares.", "zero_of_the_shifts": "The blank only adds HfO₂ to HfO₂, which should shift nothing, yet its vacuum step lies 0.26 ± 0.05 V from that of the stack with no layer, for an unknown cause. So the zero of these shifts is unsure by about that much, and those from the blank were mostly more negative than the measured ones.", "threshold_shift_of_all_cells_V": {"mean": -0.834, "standard_error": 0.07, "cells": 127, "mean_from_the_stack_with_no_layer": -0.569}, "r2SCAN": {"vacuum_step_hafnia_less_silica_eV": -1.968, "slab_gap_eV": 3.997, "highest_filled_state_shares": {"Si": 0.01, "O": 0.94, "Hf": 0.02, "Po": 0.02, "Th": 0.01}, "lowest_empty_state_shares": {"Si": 0.0, "O": 0.38, "Hf": 0.61, "Po": 0.0, "Th": 0.0}, "threshold_shift_V": 0.489, "largest_force_left_eV_per_angstrom": 0.112, "dopants": {"Po": {"effective_coordination_number": 3.98, "oxygen_bond_angstrom": 2.11, "share_of_its_oxygens_on_Si": 0.5, "share_of_its_oxygens_on_Hf": 0.62}, "Th": {"effective_coordination_number": 5.46, "oxygen_bond_angstrom": 2.333, "share_of_its_oxygens_on_Si": 0.39, "share_of_its_oxygens_on_Hf": 0.56}}, "Si_O_Si_bridges": 38, "oxygens_on_one_Si": 20, "O_O_bonds": 0}, "structure_from_the_learned_potentials": {"cell_angstrom": [10.5, 10.5, 30.0], "elements": "Si O Si O O O O O O Si O O Si O O O Si O O O Si O O O Si O O O O O Si O Si Si Si Si Si Si O O O O O Si Si O O O Si O O Si O Si Si O O Si O Si O O O O Si O O O O O Si O O Hf O O O O O O O O Hf Hf O Hf O O Hf O O O O O O O O O Hf Hf Hf Hf Hf Hf Hf O Hf O O O O O Hf Hf Hf Hf O O O Hf O O O Hf O O O Hf O O O O O Hf Hf O O O O Hf O Hf O O Po O O O O O O O Th O O O O Po O O O Th Po Th Th O Po O", "tags": "001010011000010001111111000001010000111000110110110101100110010001101110211221221112112121212112221212111221111211212211222211222212122112121221111111111111111111111111", "positions_angstrom": [[4.132, 8.754, 6.048], [2.688, 8.373, 5.346], [8.75, 0.084, 12.686], [7.721, 10.191, 6.409], [8.337, 9.096, 12.284], [3.812, 10.216, 6.656], [1.936, 1.716, 6.166], [2.486, 2.308, 10.741], [3.957, 5.891, 16.461], [5.612, 3.394, 6.76], [0.353, 2.418, 8.256], [10.269, 0.332, 6.762], [8.254, 7.881, 8.584], [9.548, 2.912, 10.437], [8.756, 3.938, 8.019], [3.432, 5.638, 8.466], [9.342, 2.672, 8.85], [3.083, 10.301, 10.545], [6.412, 8.725, 14.131], [7.09, 3.198, 10.595], [3.424, 8.848, 11.096], [4.738, 4.014, 10.95], [8.584, 3.122, 12.956], [1.51, 6.346, 10.205], [0.407, 1.832, 6.718], [3.043, 1.366, 8.436], [9.001, 9.326, 8.566], [4.945, 4.82, 6.337], [0.233, 7.231, 5.668], [2.096, 8.325, 11.92], [9.237, 6.753, 6.106], [3.594, 7.855, 9.841], [8.638, 3.799, 6.392], [2.546, 6.866, 9.091], [3.883, 5.871, 6.911], [1.753, 7.31, 6.194], [1.114, 7.029, 11.631], [4.867, 8.792, 13.676], [5.005, 1.581, 10.097], [9.83, 2.774, 5.891], [2.514, 5.866, 6.016], [5.71, 3.415, 8.364], [10.367, 0.392, 12.838], [0.916, 3.824, 15.805], [7.04, 8.724, 6.19], [5.271, 4.903, 13.451], [1.13, 0.463, 16.076], [8.46, 1.379, 8.372], [5.627, 3.076, 9.953], [8.147, 0.997, 11.506], [4.424, 7.41, 6.936], [8.514, 7.615, 11.641], [5.634, 8.903, 5.386], [4.57, 3.773, 12.559], [8.295, 2.606, 11.476], [9.16, 6.843, 7.729], [8.917, 5.226, 5.678], [3.421, 1.252, 9.98], [7.946, 7.475, 10.107], [3.354, 1.25, 6.867], [6.888, 8.104, 7.712], [10.116, 7.506, 11.485], [7.098, 3.296, 6.095], [4.581, 2.198, 6.356], [8.854, 0.055, 7.522], [4.315, 7.331, 14.093], [5.064, 2.336, 13.14], [1.863, 7.658, 7.813], [7.88, 6.52, 12.608], [4.711, 8.904, 12.052], [4.943, 6.987, 17.233], [8.114, 7.74, 5.443], [9.188, 1.459, 24.599], [5.851, 10.094, 20.625], [0.232, 2.325, 18.857], [6.379, 1.457, 24.65], [9.189, 4.961, 24.597], [9.929, 9.026, 15.022], [1.449, 3.208, 22.838], [3.944, 8.458, 24.6], [10.086, 3.398, 16.652], [4.651, 3.214, 19.207], [3.294, 9.112, 19.027], [10.483, 10.206, 24.226], [2.745, 4.69, 21.085], [5.327, 3.343, 21.008], [3.939, 1.464, 24.595], [9.54, 8.951, 17.549], [7.816, 1.459, 23.127], [10.351, 4.435, 20.386], [3.98, 6.707, 22.641], [7.782, 3.336, 18.671], [9.195, 8.46, 24.6], [6.342, 1.612, 20.891], [2.278, 1.314, 13.539], [3.936, 4.962, 24.601], [6.378, 4.957, 24.651], [3.974, 3.215, 22.641], [9.578, 4.019, 18.554], [5.233, 6.708, 24.226], [8.845, 2.491, 14.932], [2.568, 4.959, 23.125], [1.498, 3.326, 20.352], [8.59, 8.741, 19.359], [6.162, 6.781, 20.268], [6.699, 3.208, 22.837], [10.486, 6.708, 24.222], [1.284, 6.049, 12.88], [2.022, 4.298, 18.633], [7.052, 10.084, 18.96], [10.266, 8.233, 20.402], [9.225, 3.207, 22.643], [3.733, 4.243, 17.659], [10.434, 0.615, 17.768], [7.816, 4.959, 23.126], [10.476, 7.323, 16.435], [9.228, 10.207, 22.642], [1.129, 4.959, 24.648], [2.445, 3.359, 16.122], [0.81, 10.178, 20.698], [1.129, 1.457, 24.654], [6.385, 8.46, 24.652], [6.702, 10.207, 22.834], [5.228, 3.209, 24.224], [7.301, 8.544, 21.06], [4.832, 8.343, 20.264], [6.704, 6.71, 22.84], [5.236, 10.207, 24.225], [1.452, 10.209, 22.838], [3.979, 10.205, 22.643], [4.29, 8.431, 17.464], [9.229, 6.71, 22.64], [7.563, 3.806, 15.409], [2.571, 8.46, 23.126], [2.565, 1.459, 23.127], [6.004, 0.509, 16.166], [7.61, 7.028, 19.036], [1.455, 6.71, 22.832], [6.465, 4.927, 21.015], [10.479, 3.207, 24.227], [1.828, 7.622, 18.267], [7.82, 8.459, 23.128], [1.136, 8.457, 24.649], [1.934, 1.429, 21.056], [1.165, 9.88, 14.307], [1.594, 10.301, 18.843], [8.164, 0.594, 14.144], [9.621, 0.094, 19.664], [4.01, 9.954, 14.392], [0.336, 3.153, 14.426], [4.487, 0.248, 19.299], [2.953, 3.882, 12.984], [6.41, 1.722, 18.025], [2.273, 8.709, 20.884], [1.689, 7.774, 15.276], [6.303, 7.178, 16.409], [5.019, 6.07, 18.636], [1.005, 6.625, 19.813], [4.947, 2.938, 16.687], [0.893, 5.455, 15.794], [8.687, 1.089, 16.729], [7.686, 9.407, 15.806], [2.677, 6.142, 14.494], [6.989, 5.868, 14.534], [4.193, 1.59, 14.985], [8.775, 6.877, 15.625], [1.353, 2.682, 12.4], [10.149, 6.089, 18.247]]}, "structure_after_r2SCAN": {"cell_angstrom": [10.5, 10.5, 30.0], "elements": "Si O Si O O O O O O Si O O Si O O O Si O O O Si O O O Si O O O O O Si O Si Si Si Si Si Si O O O O O Si Si O O O Si O O Si O Si Si O O Si O Si O O O O Si O O O O O Si O O Hf O O O O O O O O Hf Hf O Hf O O Hf O O O O O O O O O Hf Hf Hf Hf Hf Hf Hf O Hf O O O O O Hf Hf Hf Hf O O O Hf O O O Hf O O O Hf O O O O O Hf Hf O O O O Hf O Hf O O Po O O O O O O O Th O O O O Po O O O Th Po Th Th O Po O", "tags": "001010011000010001111111000001010000111000110110110101100110010001101110211221221112112121212112221212111221111211212211222211222212122112121221111111111111111111111111", "positions_angstrom": [[4.132, 8.754, 6.048], [2.688, 8.373, 5.346], [8.569, 0.052, 12.647], [7.721, 10.191, 6.409], [8.151, 9.063, 12.259], [3.812, 10.216, 6.656], [1.936, 1.716, 6.166], [2.396, 2.271, 10.752], [3.704, 5.731, 16.419], [5.612, 3.394, 6.76], [0.353, 2.418, 8.256], [10.269, 0.332, 6.762], [8.254, 7.881, 8.584], [9.481, 2.874, 10.449], [8.756, 3.938, 8.019], [3.432, 5.638, 8.466], [9.342, 2.672, 8.85], [3.053, 10.297, 10.548], [6.248, 8.531, 14.145], [7.006, 3.261, 10.63], [3.385, 8.84, 11.086], [4.626, 4.045, 10.912], [8.504, 3.07, 12.943], [1.461, 6.368, 10.175], [0.407, 1.832, 6.718], [3.043, 1.366, 8.436], [9.001, 9.326, 8.566], [4.945, 4.82, 6.337], [0.233, 7.231, 5.668], [2.058, 8.308, 11.906], [9.237, 6.753, 6.106], [3.587, 7.848, 9.842], [8.638, 3.799, 6.392], [2.546, 6.866, 9.091], [3.883, 5.871, 6.911], [1.753, 7.31, 6.194], [1.044, 7.045, 11.595], [4.711, 8.685, 13.664], [4.951, 1.612, 10.125], [9.83, 2.774, 5.891], [2.514, 5.866, 6.016], [5.71, 3.415, 8.364], [10.177, 0.354, 12.853], [0.749, 3.719, 15.795], [7.04, 8.724, 6.19], [5.132, 4.882, 13.432], [0.868, 0.37, 16.052], [8.46, 1.379, 8.372], [5.56, 3.106, 9.949], [7.993, 0.983, 11.466], [4.424, 7.41, 6.936], [8.457, 7.596, 11.628], [5.634, 8.903, 5.386], [4.447, 3.767, 12.514], [8.197, 2.588, 11.455], [9.16, 6.843, 7.729], [8.917, 5.226, 5.678], [3.375, 1.255, 9.988], [7.925, 7.44, 10.09], [3.354, 1.25, 6.867], [6.888, 8.104, 7.712], [10.072, 7.622, 11.495], [7.098, 3.296, 6.095], [4.581, 2.198, 6.356], [8.854, 0.055, 7.522], [4.044, 7.264, 14.008], [4.938, 2.313, 13.051], [1.863, 7.658, 7.813], [7.876, 6.459, 12.58], [4.67, 8.872, 12.046], [4.734, 6.786, 17.177], [8.114, 7.74, 5.443], [8.909, 1.252, 24.565], [5.599, 9.902, 20.564], [-0.028, 2.168, 18.856], [6.1, 1.25, 24.616], [8.91, 4.755, 24.563], [9.716, 8.943, 14.969], [1.17, 3.001, 22.804], [3.666, 8.251, 24.566], [9.922, 3.252, 16.627], [4.422, 3.034, 19.179], [3.051, 8.892, 18.99], [10.204, 9.999, 24.192], [2.48, 4.508, 21.051], [5.062, 3.144, 20.986], [3.66, 1.257, 24.561], [9.32, 8.82, 17.525], [7.538, 1.252, 23.093], [10.131, 4.307, 20.348], [3.701, 6.5, 22.607], [7.572, 3.225, 18.64], [8.916, 8.253, 24.566], [6.077, 1.42, 20.849], [2.118, 1.258, 13.532], [3.657, 4.755, 24.567], [6.099, 4.75, 24.617], [3.695, 3.008, 22.607], [9.358, 3.893, 18.506], [4.954, 6.502, 24.192], [8.713, 2.392, 14.902], [2.289, 4.753, 23.091], [1.237, 3.131, 20.314], [8.344, 8.565, 19.33], [5.929, 6.586, 20.223], [6.42, 3.002, 22.803], [10.207, 6.502, 24.188], [1.161, 6.013, 12.81], [1.789, 4.106, 18.602], [6.816, 9.922, 18.916], [10.013, 8.031, 20.367], [8.946, 3.0, 22.609], [3.516, 4.089, 17.64], [10.212, 0.459, 17.772], [7.537, 4.752, 23.092], [10.317, 7.202, 16.44], [8.949, 10.0, 22.608], [0.851, 4.752, 24.614], [2.272, 3.234, 16.082], [0.568, 9.97, 20.668], [0.85, 1.251, 24.62], [6.106, 8.253, 24.618], [6.424, 10.001, 22.8], [4.95, 3.002, 24.19], [7.055, 8.35, 21.018], [4.588, 8.131, 20.222], [6.425, 6.503, 22.806], [4.957, 10.0, 24.191], [1.174, 10.002, 22.804], [3.7, 9.998, 22.609], [4.087, 8.229, 17.438], [8.95, 6.503, 22.606], [7.409, 3.663, 15.38], [2.293, 8.253, 23.092], [2.286, 1.252, 23.093], [5.827, 0.412, 16.121], [7.357, 6.856, 18.979], [1.176, 6.504, 22.798], [6.201, 4.729, 20.99], [10.2, 3.0, 24.192], [1.581, 7.439, 18.246], [7.542, 8.252, 23.094], [0.857, 8.25, 24.615], [1.664, 1.23, 21.032], [0.943, 9.809, 14.299], [1.356, 10.118, 18.815], [7.948, 0.539, 14.101], [9.387, -0.081, 19.658], [3.869, 9.868, 14.366], [0.196, 3.103, 14.388], [4.212, 0.041, 19.285], [2.832, 3.851, 12.967], [6.211, 1.603, 17.983], [2.018, 8.484, 20.847], [1.483, 7.699, 15.246], [6.09, 6.933, 16.347], [4.789, 5.865, 18.586], [0.758, 6.435, 19.795], [4.756, 2.805, 16.666], [0.733, 5.344, 15.824], [8.478, 0.95, 16.717], [7.521, 9.34, 15.758], [2.482, 6.065, 14.468], [6.919, 5.764, 14.473], [4.062, 1.517, 14.886], [8.649, 6.716, 15.625], [1.256, 2.647, 12.388], [9.919, 5.945, 18.233]]}, "run_times": ["melt and quench of 2 cells with the learned potential PET-MAD, 64 runs (168 atoms): 4,283 to 6,099 s each on 4 vCPUs (AMD EPYC).", "r²SCAN relaxation, 128 runs (168 atoms): 510 to 3,477 s each on 16 vCPUs (AMD EPYC, Intel Xeon).", "HSE06 single point, 4 runs (168 atoms): 760 to 1,526 s each on 16 vCPUs (AMD EPYC, Intel Xeon)."]}